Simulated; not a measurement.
{"formula": "InZrI6", "space_group": "C2", "property": "relaxed structure and formation energy", "method": {"name": "r²SCAN+rVV10", "program": "our DFT code", "known_error": "On layered crystals in our tests, it missed measured formation enthalpies by 0.08 eV per atom and volumes by 1.9% on average. Its competing phases and elements may have used any of our builds. Put on one zero, their energies agreed within 0.13 meV per atom in nine of ten, but about one magnetic run in fifty ended in another state."}, "notes": ["A learned potential took the relaxation's first steps, and DFT finished it. No distortion of lower symmetry was looked for, except any that an order of spins or orbitals brings, so the crystal may be unstable against one.", "The values with spin–orbit coupling rest on a further run, with no atom moved and the spins started along c. All the others leave it out. In our tests on six compounds, our DFT code and VASP differed by 0.01 eV per atom on average in the coupling's effect on the formation energy.", "The hull is built from a list of measured and predicted phases of these elements, in the same method. Most of those were relaxed by a learned potential and then loosely by DFT, which in a few left the potential's cell as it was.", "In our tests the cohesive energies of 22 transition metals missed by 0.4 eV per atom on average, and a compound carries its elements' errors in proportion.", "A label such as I1 counts that element's sites, in the structure's order.", "Through its 6 I, In shares edges with 3 Zr. Through its 6 I, Zr shares edges with 3 In.", "Our list of phases has no other structure of this formula, so none was compared.", "Its gap is called direct or indirect in the zone of the magnetic cell, which is twice as large as the crystal's primitive cell and folds its bands.", "With spin–orbit coupling a gap in r²SCAN+rVV10 is usually too narrow, so it needn't be nearer the real one than the gap without.", "r²SCAN+rVV10 can choose the wrong magnetic order, or give one to a crystal that really has none."], "caution": "Some of these results are doubtful; see the notes after them.", "structure": {"cell": {"a": 7.4, "b": 12.804, "c": 7.215, "beta": 109.98}, "sites": [["In", "2a", 0, 0, 0], ["Zr", "2a", 0, 0.6667, 0], ["I", "4c", 0.237, 0.8263, 0.2491], ["I", "4c", 0.2424, 0.5092, 0.2469], ["I", "4c", 0.2365, 0.666, 0.7564]], "relaxed_in": "r²SCAN+rVV10", "before_relaxation": {"source": "a calculated one from the Open Quantum Materials Database", "space_group": "C2", "cell": {"a": 7.576, "b": 13.124, "c": 7.645, "beta": 108.47}, "sites": [["In", "2a", 0, 0, 0], ["Zr", "2a", 0, 0.6666, 0], ["I", "4c", 0.2222, 0.8244, 0.2341], ["I", "4c", 0.2355, 0.5131, 0.2321], ["I", "4c", 0.2381, 0.663, 0.7692]]}}, "values": {"formation_energy_eV_per_atom": -0.861, "energy_above_hull_meV_per_atom": 27, "cohesive_energy_eV_per_atom": 3.03, "band_gap_eV": 0.1, "gap_is_direct": false, "least_direct_gap_eV": 0.32, "density_g_per_cm3": 5.0, "volume_Å3_per_atom": 40.15, "magnetic_order": "antiferromagnetic", "kind_of_order_is_decided_in_this_method": true, "net_moment_μB_per_formula_unit": 0.0, "formation_energy_with_spin_orbit_eV_per_atom": -0.847, "band_gap_with_spin_orbit_eV": 0.0, "dimensions_of_bonding": 2, "is_polar": true, "nearest_neighbours_Å": {"Zr–I": 2.87, "In–I": 3.01}, "neighbours": {"In": "6 I (2 at 3.01 and 4 at 3.02 Å) [InI₆ octahedron, angles 84 to 93°]", "Zr": "6 I (2 at 2.87, 2 at 2.88 and 2 at 2.89 Å) [ZrI₆ octahedron]", "I1": "1 Zr at 2.89 Å and 1 In at 3.02 Å (Zr–I–In 93°)", "I2": "1 Zr at 2.88 Å and 1 In at 3.02 Å (Zr–I–In 93°)", "I3": "1 Zr at 2.87 Å and 1 In at 3.01 Å (Zr–I–In 93°)"}, "lowest_mixture_of_other_formulas": [{"formula": "ZrI4", "space_group": "P2/c", "share_of_atoms": 0.469, "formation_energy_eV_per_atom": -1.061, "structure_is_from": "the Materials Project"}, {"formula": "In2ZrI6", "space_group": "P2_1/c", "share_of_atoms": 0.281, "formation_energy_eV_per_atom": -0.842, "structure_is_from": "Alexandria"}, {"formula": "InI3", "space_group": "C2/m", "share_of_atoms": 0.25, "formation_energy_eV_per_atom": -0.614, "structure_is_by_analogy": true}], "energy_above_that_mixture_meV_per_atom": 27}, "notes_on_the_results": {"notes": ["The strongest bonds, judged by their lengths, form layers, and the shortest contact between those is I–I at 4.13 Å.", "The formation energy is relative to fcc In, ω-Zr (lower in r²SCAN+rVV10 than its usual form) and solid I₂.", "With spin–orbit coupling it has no gap, as the valence and conduction bands touch.", "In r²SCAN+rVV10, a gap as narrow as this crystal's is often half the real one, or less."]}, "run_times": {"relaxation_and_ground_state": ["The learned potential PET-MAD, first guess at the structure, which DFT may not use (8 atoms): 11 s on 4 vCPUs (Intel Xeon).", "Our DFT code, r²SCAN+rVV10 single point, 3 runs (8 atoms): from 16 s (4×4×4 k-mesh, light settings) to 28 s (4×4×4 k-mesh, spin-polarised, light settings) on 4 vCPUs (Intel Xeon), summing to 72 s.", "Our DFT code, r²SCAN+rVV10 single point, 5 runs (16 atoms, 32 k-points, spin-polarised, light settings): 11 to 23 s each on 16 vCPUs, summing to 90 s.", "Our DFT code, r²SCAN+rVV10 relaxation, 4 runs (spin-polarised): from 17 s (8 atoms, 4×4×4 k-mesh, 6 steps) to 1.9 min (8 atoms, 288 k-points, 4 steps) on 16 vCPUs, summing to 4.1 min.", "Our DFT code, r²SCAN+rVV10 single point with band energies, 4 runs (16 atoms, spin-polarised): from 41 s (24 k-points, bands at 13 k-points) to 2.8 min (144 k-points, bands at 98 k-points) on 16 vCPUs (Intel Xeon), summing to 8.0 min.", "Our DFT code, r²SCAN+rVV10+SOC single point with band energies (16 atoms, 24 k-points, bands at 13 k-points): 1.9 min on 16 vCPUs (Intel Xeon).", "Together these used 4.2 vCPU-hours."]}}